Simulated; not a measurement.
{"formula": "La2AuIn7", "space_group": "P4mm", "property": "electric field gradients and quadrupole couplings", "method": {"name": "r²SCAN", "program": "dft", "known_error": "These runs use's own PAW data, which differ from the ground state's."}, "notes": ["The gradients are for atoms at rest. Vzz is the tensor's principal value of largest size. A coupling is the size of eQVzz/h, for the isotope's tabulated quadrupole moment Q (Stone, IAEA, INDC(NDS)-0833, 2021). A site's number counts its element's sites in the structure's order.", "Spin–orbit coupling is left out, which can move the gradients at and beside Au and In. In our tests it moved some heavy elements' by next to nothing, and Bi's in Bi₂Se₃ by over half."], "values": {"sites": {"La1": {"Vzz_1e21_V_per_m2": 4.95, "asymmetry": 0.0, "isotope": "139La", "quadrupole_coupling_size_MHz": 24.7, "highest_NQR_line_MHz": 5.29}, "La2": {"Vzz_1e21_V_per_m2": 5.52, "asymmetry": 0.0, "isotope": "139La", "quadrupole_coupling_size_MHz": 27.5, "highest_NQR_line_MHz": 5.89}, "Au": {"Vzz_1e21_V_per_m2": -0.27, "asymmetry": 0.0, "Vzz_axis": "along c (towards a neighbouring In)", "isotope": "197Au", "quadrupole_coupling_size_MHz": 3.53, "highest_NQR_line_MHz": 1.77}, "In1": {"Vzz_1e21_V_per_m2": -4.99, "asymmetry": 0.0, "isotope": "115In", "quadrupole_coupling_size_MHz": 93.2, "highest_NQR_line_MHz": 15.5}, "In2": {"Vzz_1e21_V_per_m2": 0.5, "asymmetry": 0.0, "isotope": "115In", "quadrupole_coupling_size_MHz": 9.3, "highest_NQR_line_MHz": 1.55}, "In3": {"Vzz_1e21_V_per_m2": -0.59, "asymmetry": 0.0, "isotope": "115In", "quadrupole_coupling_size_MHz": 11.1, "highest_NQR_line_MHz": 1.85}, "In4": {"Vzz_1e21_V_per_m2": 9.55, "asymmetry": 0.55, "isotope": "115In", "quadrupole_coupling_size_MHz": 178, "highest_NQR_line_MHz": 29.0}, "In5": {"Vzz_1e21_V_per_m2": -9.28, "asymmetry": 0.0, "isotope": "115In", "quadrupole_coupling_size_MHz": 173, "highest_NQR_line_MHz": 28.9}}}, "structure": {"cell": {"a": 4.737, "c": 11.881}, "sites": [["La", "1a", 0, 0, 0], ["La", "1b", 0.5, 0.5, 0.49], ["Au", "1a", 0, 0, 0.374], ["In", "1a", 0, 0, 0.5945], ["In", "1b", 0.5, 0.5, 0.109], ["In", "1b", 0.5, 0.5, 0.8804], ["In", "2c", 0.5, 0, 0.2547], ["In", "2c", 0.5, 0, 0.7394]], "relaxed_in": "r²SCAN", "starting_structure": "a guess, made by putting other elements into another crystal's structure, and relaxing or resizing it with learned potentials"}, "ground_state": {"method": "r²SCAN", "program": "dft", "energy_above_hull_meV_per_atom": 63, "magnetic_order": "none"}, "notes_on_the_results": {"notes": ["By Löwdin's projections in the DFT code, Au's d orbitals hold 9.61 electrons, and dxy + dx²−y² − (dxz + dyz)/2 − dz² is −0.01, with z along the axis of Vzz. These counts move charge from anions to cations, so they compare only between sites with like neighbours, and to about 0.03 electron. A positive imbalance makes Vzz more positive, but uneven p orbitals, which aren't counted, often outweigh it.", "The gradient at Au is less sure than the known error says. Those of linear gold(I) were 11 to 38% too small, and those of square-planar gold(III) up to 1.9 mm/s off, most of all where the measured one is near zero.", "At La1, La2, In1, In2, In3, In4 and In5, a coarser mesh of k-points may change the gradient by up to a quarter, or by 0.04 × 10²¹ V/m² where it is small."]}, "run_times": {"this_property": ["r²SCAN single point with electric field gradients (10 atoms, 1,440 k-points): 2.9 min on 4 vCPUs (Intel Xeon).", "r²SCAN single point with electric field gradients on a coarser k-mesh as a check (10 atoms, 726 k-points): 96 s on 4 vCPUs (Intel Xeon).", "r²SCAN single point (10 atoms, 384 k-points): 53 s on 4 vCPUs (AMD EPYC).", "Together these used 22 vCPU-minutes."]}}